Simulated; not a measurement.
{"formula": "AgGaP2O7", "space_group": "P2_1/c", "property": "spin–orbit splittings at the band edges", "method": {"name": "r²SCAN with spin–orbit coupling", "program": "dft", "known_error": "In our tests on 11 semiconductors with no atom heavier than tellurium, r²SCAN's split-off energies were typically 5% under the measured ones (in Carrier and Wei, arXiv:cond-mat/0403409), while its gaps are usually too narrow, and its spin splittings have had only one test against measurement (Sakano et al., arXiv:1205.3005)."}, "notes": ["The bands, and so the gap, were made self-consistent with spin–orbit coupling, with no atom moved.", "The crystal has an inversion, which with time reversal keeps every level twofold, so no band's spins are split.", "The remaining notes are on the crystal's structure and ground state.", "r²SCAN puts Cu's and Ag's filled d levels too high, so such a compound's gap is typically 0.8 to 1.5 eV too narrow, and can close."], "values": {"r²SCAN_gap_without_the_coupling_eV": 3.53, "r²SCAN_gap_with_the_coupling_eV": 3.46, "valence_top_at": "Γ", "conduction_bottom_at": "Γ", "valence_spin_splitting_meV": 0, "valence_spin_splitting_coefficient_α_eV_Å": 0, "conduction_spin_splitting_meV": 0, "conduction_spin_splitting_coefficient_α_eV_Å": 0}, "structure": {"cell": {"a": 7.037, "b": 9.907, "c": 8.049, "beta": 109.22}, "sites": [["Ag", "4e", 0.1639, 0.1826, 0.0599], ["Ga", "4e", 0.233, 0.6053, 0.2608], ["P", "4e", 0.1412, 0.59, 0.8259], ["P", "4e", 0.461, 0.6427, 0.6966], ["O", "4e", 0.0182, 0.0272, 0.2224], ["O", "4e", 0.0733, 0.7233, 0.7273], ["O", "4e", 0.1431, 0.5973, 0.0113], ["O", "4e", 0.3178, 0.621, 0.5128], ["O", "4e", 0.3333, 0.0802, 0.7696], ["O", "4e", 0.3662, 0.564, 0.8263], ["O", "4e", 0.4809, 0.7094, 0.2573]], "relaxed_in": "r²SCAN", "starting_structure": "a guess, made by putting other elements into another crystal's structure, and relaxing or resizing it with learned potentials"}, "ground_state": {"method": "r²SCAN", "program": "dft", "energy_above_hull_meV_per_atom": 0, "magnetic_order": "none"}, "notes_on_the_results": {"notes": ["Without the coupling, neither edge is a threefold level that lies clear of the other bands, so no split-off energy is given."]}, "run_times": {"this_property": ["r²SCAN+SOC single point with band energies (44 atoms, 20 k-points, with a search for the band edges over many further k-points): 34 s on 16 vCPUs (AMD EPYC)."]}}